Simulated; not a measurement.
{"formula": "C4H10ClNO3", "space_group": "P2_1", "property": "relaxed structure and formation energy", "method": {"name": "r²SCAN+rVV10", "program": "dft", "known_error": "On molecular and organic crystals with hydrogen in our tests, none with a Hubbard U, it put 14 formation energies 0.1 eV per atom below their measured enthalpies, and made volumes 5% too small, on average. Its competing phases and elements may have used any of our builds. Put on one zero, their energies agreed within 0.13 meV per atom in nine of ten, but about one magnetic run in fifty ended in another state."}, "notes": ["The hull is built from a list of measured and predicted phases of these elements, in the same method. Most of those were relaxed by a learned potential and then loosely by DFT, which in a few left the potential's cell as it was.", "The formation energy leaves out zero-point energy, which matters with so much hydrogen, and in our tests those of compounds rich in N–H bonds lay 0.06 to 0.19 eV per atom below their measured enthalpies.", "The cohesive energy is relative to free atoms, and not to free molecules.", "An organic compound can lie far above the hull and still keep, since its bonds change only over high barriers.", "The groups are judged by their atoms' distances, and leave out bonds to metals.", "A label such as C1 counts that element's sites, in the structure's order.", "The formation energy is relative to graphite, H₂ molecules, O₂ molecules, N₂ molecules and Cl₂ molecules.", "Our list of phases has no other structure of this formula, so none was compared.", "In a crystal of molecules, the gap in r²SCAN+rVV10 was typically 35 to 45% narrower than by G₀W₀ in our tests."], "structure": {"cell": {"a": 5.193, "b": 6.337, "c": 11.38, "beta": 88.35}, "sites": [["C", "2a", 0.1765, 0, 0.2343], ["C", "2a", 0.2384, 0.1165, 0.3467], ["C", "2a", 0.2591, 0.0958, 0.5515], ["C", "2a", 0.3088, 0.7879, 0.2224], ["H", "2a", 0.0326, 0.4781, 0.7678], ["H", "2a", 0.1384, 0.2349, 0.563], ["H", "2a", 0.1237, 0.2616, 0.1282], ["H", "2a", 0.2174, 0.9781, 0.6187], ["H", "2a", 0.2531, 0.0566, 0.0558], ["H", "2a", 0.2447, 0.6855, 0.2949], ["H", "2a", 0.2523, 0.7139, 0.1399], ["H", "2a", 0.3399, 0.1958, 0.808], ["H", "2a", 0.4362, 0.2029, 0.1445], ["H", "2a", 0.4614, 0.1399, 0.5515], ["O", "2a", 0.2034, 0.995, 0.4406], ["O", "2a", 0.3073, 0.2988, 0.3483], ["O", "2a", 0.4219, 0.3246, 0.7774], ["N", "2a", 0.255, 0.139, 0.1348], ["Cl", "2a", 0.2299, 0.9122, 0.8899]], "relaxed_in": "r²SCAN+rVV10", "before_relaxation": {"source": "a measured one from the Crystallography Open Database", "space_group": "P2_1", "cell": {"a": 5.226, "b": 6.394, "c": 11.642, "beta": 90.09}, "sites": [["C", "2a", 0.1809, 0, 0.2281], ["C", "2a", 0.2436, 0.1141, 0.3396], ["C", "2a", 0.2501, 0.0913, 0.5413], ["C", "2a", 0.31, 0.7886, 0.218], ["H", "2a", 0.0084, 0.4791, 0.7761], ["H", "2a", 0.1473, 0.2184, 0.5502], ["H", "2a", 0.149, 0.2394, 0.1261], ["H", "2a", 0.2079, 0.9925, 0.6028], ["H", "2a", 0.254, 0.0694, 0.0725], ["H", "2a", 0.2571, 0.6967, 0.2821], ["H", "2a", 0.2616, 0.7206, 0.1447], ["H", "2a", 0.356, 0.2154, 0.8087], ["H", "2a", 0.411, 0.1934, 0.1391], ["H", "2a", 0.4322, 0.1271, 0.5456], ["O", "2a", 0.1949, 0.9958, 0.4301], ["O", "2a", 0.3224, 0.2902, 0.3425], ["O", "2a", 0.4212, 0.3231, 0.7782], ["N", "2a", 0.2594, 0.139, 0.1322], ["Cl", "2a", 0.2261, 0.9136, 0.8914]]}}, "values": {"formation_energy_eV_per_atom": -0.547, "energy_above_hull_meV_per_atom": 181, "cohesive_energy_eV_per_atom": 4.17, "band_gap_eV": 5.53, "gap_is_direct": false, "least_direct_gap_eV": 5.56, "density_g_per_cm3": 1.38, "volume_Å3_per_atom": 9.85, "magnetic_order": "none", "covalent_groups_of_non_metals_per_formula_unit": {"C4H10NO3": 1}, "dimensions_of_bonding": 0, "is_polar": true, "nearest_neighbours_Å": {"H–O": 0.98, "H–N": 1.03, "C–H": 1.09, "C–O": 1.21, "H–Cl": 2.08}, "neighbours": {"C1": "1 H at 1.10 Å, 1 N at 1.48 Å and 2 C at 1.51 and 1.52 Å", "C2": "2 O at 1.21 and 1.33 Å (125° apart) and 1 C at 1.52 Å", "C3": "3 H at 1.09 Å and 1 O at 1.45 Å", "C4": "2 H at 1.09 and 1.10 Å (108° apart), 1 O at 1.42 Å and 1 C at 1.51 Å (O–C–C 107°)", "H1, H2, H4, H6, H7 and H10": "1 C at 1.09 to 1.10 Å", "H3, H5 and H9": "1 N at 1.03 to 1.04 Å, facing 1 Cl at 2.08 to 2.21 Å (N–H···Cl 158 to 175°)", "H8": "1 O at 0.98 Å, facing 1 Cl at 2.10 Å (O–H···Cl 169°)", "O1": "2 C at 1.33 and 1.45 Å (115° apart)", "O2": "1 C at 1.21 Å", "O3": "1 H at 0.98 Å and 1 C at 1.42 Å", "N": "3 H (1 at 1.03 and 2 at 1.04 Å) and 1 C at 1.48 Å", "Cl": "3 H (1 at 2.08, 1 at 2.10 and 1 at 2.11 Å)"}, "lowest_mixture_of_other_formulas": [{"formula": "H2O", "space_group": "R-3", "share_of_atoms": 0.474, "formation_energy_eV_per_atom": -1.067, "structure_is_from": "the Materials Project"}, {"formula": "NH4Cl", "space_group": "P-43m", "share_of_atoms": 0.316, "formation_energy_eV_per_atom": -0.706, "structure_is_from": "the Materials Project"}, {"formula": "C", "share_of_atoms": 0.21}], "energy_above_that_mixture_meV_per_atom": 181}, "measured": ["Measured at 150 K: a = 5.226 Å, b = 6.394 Å, c = 11.642 Å and β = 90.09° (Schouten and Lutz, Acta Crystallographica E, 2009; COD 2224476). The relaxed volume is 3.8% smaller. In the measured cell, the relaxed fractional coordinates put every atom but H within 0.14 Å of its measured place, and every H within 0.22 Å. A measured place of H is often rough, above all where it was found with X-rays, which hardly see H and put it too near the atom that it is bonded to.", "Measured: volume 10.24 Å³/atom (150 K, diffraction)."], "notes_on_the_results": {"notes": ["DFT reaches this structure both by itself and after a learned potential has taken the relaxation's first steps. No distortion of lower symmetry was looked for, except any that an order of spins or orbitals brings, so the crystal may be unstable against one.", "The strongest bonds, judged by their lengths, form separate C₄H₁₀O₃N groups and single Cl atoms, and the shortest contact between those is H–Cl at 2.08 Å. Between atoms other than H it is O–Cl at 3.06 Å.", "The relaxed crystal is itself among the listed phases, and the Materials Project or the COD lists a sample in its space group.", "No moments survive from a start with parallel spins.", "The band gap is indirect, from a point near k = (0.23, 0.37, −0.19) to Γ. The least direct gap lies at Γ. Here k is in the reciprocal axes of the conventional cell."]}, "run_times": {"relaxation_and_ground_state": ["The learned potential PET-MAD, first guess at the structure, which DFT may not use (38 atoms): 53 s on 4 vCPUs (AMD EPYC).", "r²SCAN+rVV10 single point, 2 runs (38 atoms, 24 k-points, spin-polarised): 9 to 10 s each on 16 vCPUs (AMD EPYC).", "r²SCAN+rVV10 relaxation, 4 runs (38 atoms): from 11 s (18 k-points, 10 steps) to 32 s (24 k-points, 14 steps) on 16 vCPUs (AMD EPYC), summing to 81 s.", "r²SCAN+rVV10 single point with band energies, 2 runs (38 atoms, 24 k-points): 9 s (bands at 20 k-points) and 19 s (bands at 82 k-points) on 16 vCPUs (AMD EPYC).", "Together these used 38 vCPU-minutes."]}}